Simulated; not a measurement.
{"material": "P4₂/nmc HfO₂(101), distorted by relaxation, on Fm-3m Al(111)", "what": "A dielectric film's permittivity, and the inverse capacitance of its ideal interface, calculated in r²SCAN+rVV10", "check_against_measurements": "The interface capacitance from this method failed its check against measurements, so it is only an ideal, abrupt interface's and shouldn't be taken for a real device's. On six measured capacitors it did worse than guessing, being about 60 m²/F too low for two of amorphous Al₂O₃, for which sapphire stood in, and from 7 too low to 9 too high for the others. The permittivities were far better than guessing, but also missed the bars that were set beforehand: the static one through a few crystals with soft modes, and the electronic one narrowly.", "cell": {"method": "Both lattices are from r²SCAN+rVV10 in VASP, and the electrode is strained to fit the film. This is the pair's smallest fit, whose faces needn't be those that would grow. The learned potential PET-MAD, with D3's dispersion, relaxed 32 placings and chose the endings and how the two lie. r²SCAN+rVV10 in our DFT code then relaxed the stack to 0.01 eV/Å, within any symmetry that it nearly had, and with the electrode's last 3 Å held where that potential left it. The DFT runs have no spin. It wasn't searched for unstable modes, and nothing tests whether the two would react.", "film": {"bulk_lattice_lengths_A": [3.564, 3.564, 5.152], "atoms": 96, "thickness_between_outer_atoms_A": 22.9, "plane_at_the_interface_before_relaxing": "4 O"}, "electrode": {"bulk_lattice_lengths_A": [3.978, 3.978, 3.978], "atoms": 35, "thickness_between_outer_atoms_A": 10.0, "plane_at_the_interface_before_relaxing": "7 Al", "strain_in_the_plane": "−2.8% and −4.2%"}, "shortest_distance_across": "1.87 Å, from the electrode's Al to the film's O"}, "warnings": ["Some of these results are doubtful; see the notes after them."], "with_frozen_ions": {"method": "r²SCAN+rVV10, with electrons and then holes drawn in by a charged sheet over the film. The ions are frozen.", "program": "our DFT code", "no_value": "The gate changed the filling of the film's own levels by more than our limit, which is 2% of the added carriers, with both electrons and holes. That says nothing of a real stack's leakage, since this functional's gaps are too narrow and the levels may belong to the film's cut faces."}, "bulk_crystal": {"method": "The dielectric response of the film's bulk crystal in r²SCAN+rVV10, along the film's normal, at 0 K and in a fixed cell", "program": "our DFT code", "known_error": "Against measurements, the electronic value was 5% too high on average (41 crystals). The static one was a median of 5% off (43), but up to 60% too high where a mode is soft, and over three times too high in rutile.", "warnings": ["Some of these results are doubtful; see the notes after them."], "pressure_at_this_lattice_GPa": 1.3, "static_permittivity": 66.3, "electronic_permittivity": 4.78, "notes_on_the_results": {"warnings": ["The static dielectric tensor may be off by 0.2% because a polar mode is soft. Rerun with .accuracy('high') and without any SCF tolerance, then compare the two tensors."]}}, "structure": {"about": "As relaxed above. The first 96 atoms are the film's.", "cell_in_the_plane_A": [[-7.128, 0.0], [-3.564, -6.265]], "symbols": "O O Hf Hf O O O O Hf Hf O O O O Hf Hf O O O O Hf Hf O O O O Hf Hf O O O O Hf Hf O O O O Hf Hf O O O O Hf Hf O O O O Hf Hf O O O O Hf Hf O O O O Hf Hf O O O O Hf Hf O O O O Hf Hf O O O O Hf Hf O O O O Hf Hf O O O O Hf Hf O O Al Al Al Al Al Al Al Al Al Al Al Al Al Al Al Al Al Al Al Al Al Al Al Al Al Al Al Al Al Al Al Al Al Al Al", "positions_A": "-5.18 -2.04 40.02; -7.05 -5.92 40.23; -7.08 -2.83 39.37; -5.31 0.10 39.50; -5.53 -4.22 38.72; -6.97 -1.08 38.35; -4.80 0.34 37.55; -7.32 -3.35 37.12; -7.27 -1.31 36.35; -5.49 -4.20 36.57; -5.28 -2.07 36.37; -7.06 -5.39 35.46; -4.82 -3.97 34.58; -7.08 -2.03 34.25; -7.29 -5.63 33.42; -5.37 -2.43 33.31; -5.56 -0.23 32.77; -6.60 -3.97 32.40; -5.29 -2.26 31.12; -7.10 -6.34 31.29; -7.17 -3.34 30.54; -5.51 -0.25 30.61; -5.58 -4.53 29.80; -7.08 -1.47 29.50; -4.85 -0.04 28.63; -7.38 -3.74 28.20; -7.33 -1.70 27.47; -5.53 -4.55 27.64; -5.34 -2.43 27.48; -6.63 -0.05 26.46; -4.86 -4.34 25.66; -7.14 -2.42 25.35; -7.35 -6.00 24.50; -5.43 -2.80 24.38; -5.62 -0.61 23.86; -6.64 -4.35 23.49; -5.34 -2.64 22.20; -7.43 0.20 22.26; -7.24 -3.72 21.64; -5.56 -0.61 21.69; -5.64 -4.90 20.87; -7.12 -1.84 20.61; -4.90 -0.37 19.72; -7.50 -4.10 19.31; -7.41 -2.09 18.62; -5.60 -4.91 18.76; -5.37 -2.86 18.57; -6.55 -0.57 17.58; -1.12 -1.66 40.48; -3.62 -5.34 40.06; -3.68 -3.39 39.26; -1.76 -0.15 39.38; -8.79 -4.00 39.36; -2.99 -1.63 38.35; -1.67 0.06 37.02; -3.50 -3.98 37.24; -3.56 -1.01 36.51; -8.91 -4.38 36.26; -1.99 -2.22 35.73; -3.00 -5.92 35.37; -8.83 -4.22 34.08; -3.77 -1.40 34.13; -3.59 -5.30 33.51; -1.93 -2.21 33.57; -1.74 -0.10 33.43; -3.50 -3.43 32.47; -1.27 -2.00 31.60; -3.80 -5.70 31.17; -3.75 -3.66 30.44; -1.83 -0.46 30.32; -8.89 -4.40 30.45; -3.05 -2.01 29.43; -1.75 -0.30 28.14; -3.55 -4.38 28.32; -3.63 -1.37 27.57; -8.98 -4.77 27.36; -2.04 -2.57 26.83; -3.53 0.50 26.53; -8.89 -4.60 25.17; -3.84 -1.77 25.23; -3.65 -5.67 24.60; -1.98 -2.59 24.67; -1.80 -0.47 24.51; -3.55 -3.80 23.56; -1.32 -2.38 22.70; -3.59 -0.45 22.38; -3.79 -4.04 21.53; -1.89 -0.84 21.43; -8.95 -4.77 21.60; -3.10 -2.39 20.52; -1.78 -0.68 19.27; -3.59 -4.79 19.40; -3.71 -1.69 18.70; -9.08 -5.13 18.32; -2.13 -2.92 17.86; -3.48 0.18 17.65; -8.36 -3.83 6.00; -2.24 -2.63 8.38; -7.84 -2.31 10.74; -8.35 -3.77 13.06; -2.19 -2.64 15.99; -4.29 -0.25 6.00; -8.86 -5.32 8.38; -7.33 -5.00 10.72; -4.27 -0.24 13.03; -8.85 -5.20 15.23; -5.82 -4.73 6.00; -6.83 -3.53 8.38; -5.30 -3.22 10.75; -5.83 -4.73 13.19; -6.82 -3.42 15.45; -1.74 -1.15 6.00; -6.32 -6.21 8.38; -4.80 -5.91 10.76; -1.76 -1.14 13.35; -6.36 -6.17 15.90; -3.27 -5.62 6.00; -4.28 -4.42 8.38; -2.76 -4.13 10.71; -3.30 -5.63 13.13; -4.32 -4.43 15.58; -6.32 -2.04 6.00; -7.34 -0.84 8.38; -5.80 -0.53 10.72; -6.34 -2.00 13.10; -7.23 -0.76 15.85; -3.78 -2.94 6.00; -4.79 -1.74 8.38; -3.26 -1.44 10.75; -3.75 -2.95 13.08; -4.65 -1.75 15.29"}, "notes_on_the_results": {"warnings": ["In the film's middle, bonds have changed by 0.31 Å rms and the spacing by +1.2%. So it is no longer quite the named crystal."]}, "run_times": ["structure search with the learned potential PET-MAD and D3 (131 atoms): 191 s on 16 vCPUs (Intel Xeon).", "r²SCAN+rVV10 relaxation of the stack in our DFT code (131 atoms): 2,114 s on 16 vCPUs (AMD EPYC).", "r²SCAN+rVV10 gating of the stack with frozen ions in our DFT code, 2 runs (131 atoms): 858 to 1,015 s each on 16 vCPUs (AMD EPYC).", "r²SCAN+rVV10 dielectric response of the bulk crystal in our DFT code (6 atoms): 34 s on 16 vCPUs (AMD EPYC)."]}